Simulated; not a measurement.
{"formula": "MgNiPdSn", "space_group": "F-43m", "property": "optical response and colour of a metal", "method": {"name": "r²SCAN", "program": "dft", "known_error": "In our tests on 21 metals, its reflectance near 633 nm missed the measured one by 4 percentage points in the median, but by 19 to 28 in copper, TiN and AuAl₂, and in an earlier test by 38 in VN."}, "notes": ["The spectrum is that of independent particles, without local fields or spin–orbit coupling. The free electrons' damping isn't calculated, but taken as 0.1 eV. The transitions between bands are smeared by 0.1 eV, and their lifetimes, which would smooth peaks and dips, are left out.", "A reflectance is a flat surface's at normal incidence, and the colour is that of its mirror reflection in daylight. They and ε are means over polarisations. The film is free-standing and has that mean ε, and the sunlight is AM1.5G. The sphere is far smaller than the wavelength, and a value for a range is a mean over photon energy. The dip is the lowest clear local minimum from 390 to 750 nm, and its place is only rough.", "The lowest plasmon is taken as the first energy at which ε₁ rises through zero with an ε₂ under 2, or under 5 if that zero is sharp. The strongest peak of energy loss can lie far higher. Over 8 eV ε₁ often grazes zero, so the plasmon can be many eV wide, and another zero could have counted. Its energy hasn't been tested against measurement."], "structure": {"cell": {"a": 6.294}, "sites": [["Mg", "4a", 0, 0, 0], ["Ni", "4c", 0.25, 0.25, 0.25], ["Pd", "4d", 0.75, 0.75, 0.75], ["Sn", "4b", 0.5, 0.5, 0.5]], "relaxed_in": "r²SCAN", "starting_structure": "a calculated one from the Open Quantum Materials Database"}, "values": {"unscreened_plasma_energy_of_free_electrons_eV": 6.88, "lowest_plasmon_eV": 14.59, "interband_onset_eV": null, "reflectance_percent": {"450 nm": 52, "550 nm": 37, "633 nm": 33, "650 nm": 35}, "permittivity_at_633_nm": {"ε1": 1.5, "ε2": 7.3}, "dip_in_reflectance": {"wavelength_nm": 620, "reflectance_percent": 33}, "interband_ε2": {"0.5 eV": 12, "0.75 eV": 3.4, "1 eV": 2.1, "1.25 eV": 3.6, "1.5 eV": 5.2, "2 eV": 7.0, "3 eV": 13, "5 eV": 9.2}, "colour_CIELAB": {"L*": 68, "a*": 1, "b*": -15, "C*": 15}, "sunlight_absorbed_by_an_opaque_piece_percent": 38, "daylight_through_a_10_nm_film_percent": 39, "absorption_of_a_small_sphere_in_water_um2_per_um3": {"400 to 700 nm": 18, "700 to 1350 nm": 11}, "mean_interband_ε2_from_800_to_2500_nm": 4.1}, "ground_state": {"method": "r²SCAN", "program": "dft", "energy_above_hull_meV_per_atom": 57, "magnetic_order": "none"}, "notes_on_the_results": {"notes": ["The mean ε₁ first rises through zero at 1.88 eV, but with an ε₂ of 6.9 that is too damped to count as a plasmon. The lowest zero that is sharp, or has little loss, is the plasmon at 14.59 eV.", "Up to 8 eV, the mean ε₂ of the transitions between bands has local peaks of 17 at 2.7 eV, 11 at 4.7 eV and 6.7 at 7.3 eV. It is already over 1 at 0.3 eV, the lowest energy that is looked at, so no onset is given. A clear window, in which it stays under 1 just above the plasmon, is looked for only where the plasmon lies under 5 eV.", "Between 0.5 and 5 eV, a small sphere of it in water absorbs with its most prominent peak at 3.60 eV, where its cross-section for each volume is 51 μm² per μm³ and ε is −1.2 + 6.8i. The sphere's plasmon needs ε₁ near −3.5 and a small ε₂."]}, "run_times": {"this_property": ["r²SCAN single point with independent-particle optics (4 atoms, 1,024 k-points, 61 bands, k·p interpolation between the k-points): 29 s on 4 vCPUs (AMD EPYC)."]}}